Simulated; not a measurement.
{"material": "Cu₃Au(111) on In₂O₃(11−20) (corundum structure)", "family": "metal films on oxides and halides", "design": {"metal": "Cu3Au(111)", "substrate": "rh-In2O3(11-20)"}, "interface": "Cu₃Au(111) on In₂O₃(11−20) (corundum structure)", "metal_structure": "L1₂", "model": "A clean film on a clean face, at 0 K. It is strained to a common cell with at least six of its atoms to a layer, and never to a smaller one or a multiple of that, even where the two lattices match, so it usually meets the face at many different sites. The work of adhesion is the work to part them, or twice the metal's surface energy if that is less. The contact angle follows from it by the Young–Dupré equation.", "method": "r²SCAN+rVV10 with PAW at 450 eV, in the DFT code. The learned potential PET-MAD searched for the face's reconstruction and the film's placing, and DFT relaxed the lowest that it found, with the ceramic's lower half held and the film's outer layers rigid. There is no dipole correction. Each material's crystal and surface energy, and an insulator's band edges, were calculated once beforehand, and aren't among this design's timed runs.", "check_against_measurements": {"summary": "The work of adhesion was compared with published wetting, mostly read at second hand (Harding 1970, Ogino 1973, Li 1992, Gladkikh 2015, and others). Nearly all is of liquid drops, whose works were divided by 0.78, the median ratio of the liquids' measured tensions to the calculated surface energies. On 46 pairs, changes were 0.73 J/m² off, against 0.84 for predicting none, but changes of substrate alone were no better than predicting none, and Fe, Co and Ni on silica came out about 1 J/m² too low. So the least change is supported only for a change of metal. A single contact angle, fitted to all pairs, does better, at 0.60. Pairs that reacted in the laboratory were left out, though some are allowed here, such as Ti on MgO. The angle was not scored, and the height and the barrier are unchecked. Three pairs that were found later, on Y₂O₃ and BaTiO₃, were missed by 0.4 to 0.6 J/m², and leave those figures nearly as they are. Only 16 of the listed crystals were compared, so the rest are unchecked, as are films of Sb, Bi and compounds.", "properties": {"work of adhesion": {"bar": "missed, with an error in a change of 0.73 J/m² where at most 0.45 was allowed, and 73% of signs right where 80% were needed", "least_change_taken_as_resolved": "0.8 J/m²"}}, "failed": {"a work of adhesion's change between two substrates": "an error in a change of 0.68 J/m², against a bar of 0.45 and 0.60 for predicting no change"}}, "warnings": ["To fit the cell, the film is strained by over 7% in one direction, far more than a thick film would hold. The work to part is that strained film's, while the metal's surface energy, which sets the contact angle and caps the work of adhesion, is the unstrained one.", "A barrier below about 1 eV may be no barrier at all, since r²SCAN's Fermi level stops near its own conduction edge, which lies up to 0.8 eV below HSE06's.", "The film is perfectly ordered, and none of its elements is let gather at a face. Its contact angle is only formal."], "caution": "Some of these results are doubtful; see the notes after them.", "work_of_adhesion_J_per_m2": 1.35, "work_to_part_J_per_m2": 1.35, "work_to_part_before_sides_relax_J_per_m2": 1.82, "work_to_part_by_PET_MAD_J_per_m2": 0.92, "given_back_as_sides_relax_J_per_m2": {"film": 0.16, "ceramic": 0.31}, "contact_angle_degrees": 100, "metal_surface_energy_J_per_m2": 1.63, "ceramic_surface_energy_mean_of_both_faces_J_per_m2": 1.7, "first_layer_above_highest_ceramic_atom_angstrom": 1.56, "first_layer_to_nearest_ceramic_atom": {"Au–O": {"least_angstrom": 2.4, "mean_angstrom": 2.86, "film_atoms": 6, "film_atoms_near_the_least": 2, "near_means_within_angstrom": 0.35}, "Au–In": {"least_angstrom": 2.73, "mean_angstrom": 3.13, "film_atoms": 6, "film_atoms_near_the_least": 3, "near_means_within_angstrom": 0.35}, "Cu–O": {"least_angstrom": 1.99, "mean_angstrom": 2.54, "film_atoms": 18, "film_atoms_near_the_least": 9, "near_means_within_angstrom": 0.35}, "Cu–In": {"least_angstrom": 2.8, "mean_angstrom": 3.13, "film_atoms": 18, "film_atoms_near_the_least": 10, "near_means_within_angstrom": 0.35}}, "in_the_top_angstrom_of_a_cell_of_the_bare_face": "3 O and 4 In", "area_angstrom2": 137.9, "film_principal_strains": [0.0461, -0.0812], "angle_as_laid_between_film_shortest_in_plane_bond_and_face_shortest_repeat_degrees": 29.8, "k_mesh": [3, 2, 1], "electron_barrier_with_HSE06_edges_eV": -0.34, "ceramic_HSE06_gap_on_its_mesh_eV": 2.8, "barrier_range_over_the_middle_atoms_eV": 0.75, "barrier_definition": "The bulk's HSE06 conduction edge, lined up on the electrostatic potential at the slab's middle atoms, less the slab's r²SCAN+rVV10 Fermi level. The range is the span of those atoms' line-ups. That span is between single sites of a thin, relaxed slab, and isn't the mean's error. In 173 test designs the innermost atoms alone moved the mean by at most about 0.25 eV.", "bulk_HSE06_and_r2SCAN_edges_seconds_on_16_CPUs": 55, "crystals": ["Cu₃Au is indexed in Pm-3m, with a = 3.716 Å, as DFT relaxed it. It started from the Crystallography Open Database's entry 9013496, which PET-MAD relaxed first."], "structure_relaxed_by_PET_MAD": {"cell_angstrom": [[-7.578, 5.765, 0.0], [-8.77, -11.529, 0.0], [0.0, 0.0, 26.894]], "elements": ["O", "O", "O", "O", "O", "O", "O", "O", "O", "In", "In", "In", "In", "In", "In", "In", "In", "In", "In", "In", "In", "O", "O", "O", "O", "O", "O", "O", "O", "O", "O", "O", "O", "O", "O", "O", "O", "O", "O", "In", "In", "In", "In", "In", "In", "In", "In", "In", "In", "In", "In", "O", "O", "O", "O", "O", "O", "O", "O", "O", "O", "O", "O", "O", "O", "O", "O", "O", "O", "In", "In", "In", "In", "In", "In", "In", "In", "In", "In", "In", "In", "O", "O", "O", "O", "O", "O", "O", "O", "O", "Cu", "Cu", "Cu", "Cu", "Cu", "Cu", "Cu", "Cu", "Cu", "Cu", "Cu", "Cu", "Cu", "Cu", "Cu", "Cu", "Cu", "Cu", "Au", "Au", "Au", "Au", "Au", "Au", "Cu", "Cu", "Cu", "Cu", "Cu", "Cu", "Cu", "Cu", "Cu", "Cu", "Cu", "Cu", "Cu", "Cu", "Cu", "Cu", "Cu", "Cu", "Au", "Au", "Au", "Au", "Au", "Au", "Cu", "Cu", "Cu", "Cu", "Cu", "Cu", "Cu", "Cu", "Cu", "Cu", "Cu", "Cu", "Cu", "Cu", "Cu", "Cu", "Cu", "Cu", "Au", "Au", "Au", "Au", "Au", "Au", "Cu", "Cu", "Cu", "Cu", "Cu", "Cu", "Cu", "Cu", "Cu", "Cu", "Cu", "Cu", "Cu", "Cu", "Cu", "Cu", "Cu", "Cu", "Au", "Au", "Au", "Au", "Au", "Au"], "positions_angstrom": [[-11.429, -5.822, 5.5], [-3.057, -0.058, 5.5], [-11.032, -0.058, 5.5], [-13.062, -3.127, 5.596], [-4.689, 2.638, 5.596], [-5.086, -3.127, 5.596], [-8.126, -7.645, 5.654], [-7.332, 3.884, 5.654], [-7.729, -1.881, 5.654], [-11.336, -3.998, 6.477], [-2.963, 1.767, 6.477], [-3.36, -3.998, 6.477], [-9.262, -0.846, 6.415], [-9.659, -6.61, 6.415], [-1.286, -0.846, 6.415], [-12.759, -1.184, 6.22], [-13.156, -6.949, 6.22], [-4.784, -1.184, 6.22], [-7.486, -9.426, 6.447], [-6.691, 2.103, 6.447], [-7.089, -3.662, 6.447], [-11.034, -2.055, 7.247], [-11.431, -7.819, 7.247], [-3.059, -2.055, 7.247], [-9.149, -4.437, 6.888], [-9.546, -10.202, 6.888], [-8.752, 1.328, 6.888], [-14.225, -5.526, 7.271], [-5.852, 0.238, 7.271], [-6.25, -5.526, 7.271], [-6.567, -8.587, 8.182], [-5.773, 2.942, 8.182], [-6.17, -2.822, 8.182], [-8.871, -0.872, 8.562], [-9.268, -6.637, 8.562], [-0.895, -0.872, 8.562], [-11.483, -4.905, 8.458], [-3.111, 0.86, 8.458], [-11.086, 0.86, 8.458], [-7.32, -7.002, 9.194], [-6.526, 4.527, 9.194], [-6.923, -1.238, 9.194], [-13.413, -4.527, 9.194], [-5.04, 1.238, 9.194], [-5.437, -4.527, 9.194], [-9.425, -4.527, 9.194], [-9.822, -10.291, 9.194], [-9.028, 1.238, 9.194], [-10.911, -1.238, 9.194], [-11.308, -7.002, 9.194], [-2.935, -1.238, 9.194], [-15.447, -4.826, 9.849], [-7.071, 0.879, 9.903], [-7.475, -4.876, 9.856], [-5.272, -6.68, 10.003], [-13.239, -6.632, 9.982], [-4.859, -0.887, 9.964], [-10.189, -2.938, 10.351], [-10.57, -8.717, 10.327], [-9.689, 2.87, 10.232], [-10.425, -5.939, 10.985], [-2.019, -0.142, 10.983], [-10.058, -0.102, 10.989], [-13.178, -3.98, 11.311], [-4.859, 1.997, 11.189], [-5.29, -3.84, 11.234], [-7.666, -7.185, 11.403], [-6.849, 4.373, 11.349], [-7.109, -1.33, 11.496], [-11.011, -4.301, 12.067], [-2.961, 1.282, 12.104], [-3.64, -4.756, 12.323], [-9.181, -1.738, 12.111], [-9.67, -7.694, 12.03], [-8.84, 3.796, 11.937], [-13.192, -1.956, 11.903], [-13.521, -7.545, 11.889], [-5.0, -1.856, 11.876], [-15.189, -4.947, 11.918], [-6.555, 0.814, 11.993], [-7.187, -4.941, 11.955], [-11.309, -2.365, 12.864], [-11.715, -8.237, 12.779], [-3.212, -2.628, 12.752], [-8.824, -3.835, 12.518], [-9.182, -9.695, 12.786], [-8.051, 1.99, 12.861], [-14.012, -6.013, 13.275], [-4.648, -0.01, 12.859], [-5.546, -5.872, 12.915], [-22.552, -1.11, 14.843], [-25.992, -13.552, 14.888], [-25.359, -5.153, 13.984], [-20.309, -5.804, 14.761], [-28.211, -8.769, 14.748], [-23.02, -9.799, 15.018], [-24.053, -3.041, 14.763], [-18.704, -4.012, 15.024], [-26.626, -6.84, 15.013], [-21.69, -7.823, 15.007], [-29.637, -10.723, 14.85], [-24.498, -11.736, 14.924], [-21.563, -3.392, 15.049], [-16.286, -4.306, 14.754], [-24.247, -7.399, 14.716], [-19.275, -8.133, 14.714], [-27.153, -11.249, 14.716], [-22.005, -12.05, 14.865], [-17.583, -6.388, 14.664], [-19.822, -1.672, 15.032], [-20.271, -10.318, 15.045], [-22.902, -5.428, 14.959], [-23.303, -14.125, 14.778], [-25.614, -9.383, 14.955], [-17.567, -4.962, 17.052], [-28.693, -11.65, 17.081], [-20.537, -8.734, 17.099], [-22.907, -3.942, 17.106], [-23.388, -12.636, 17.052], [-25.761, -7.868, 17.119], [-19.104, -6.817, 16.89], [-21.398, -2.006, 17.103], [-21.93, -10.694, 17.109], [-24.394, -5.856, 17.019], [-24.885, -14.528, 17.01], [-27.247, -9.742, 16.97], [-16.392, -7.343, 16.927], [-18.705, -2.54, 17.152], [-19.331, -11.164, 17.228], [-21.692, -6.332, 17.109], [-22.193, -15.047, 16.978], [-24.529, -10.244, 17.113], [-20.224, -4.432, 17.068], [-14.995, -5.355, 16.996], [-23.178, -8.233, 17.089], [-17.951, -9.196, 16.917], [-26.058, -12.109, 17.067], [-20.784, -13.085, 16.989], [-17.852, -7.737, 19.249], [-20.179, -2.933, 19.249], [-20.775, -11.58, 19.249], [-23.103, -6.776, 19.249], [-23.698, -15.423, 19.249], [-26.026, -10.62, 19.249], [-16.39, -5.816, 19.249], [-27.488, -12.541, 19.249], [-19.314, -9.659, 19.249], [-21.641, -4.855, 19.249], [-22.237, -13.502, 19.249], [-24.564, -8.698, 19.249], [-19.016, -5.335, 19.249], [-21.343, -0.531, 19.249], [-21.939, -9.178, 19.249], [-24.266, -4.374, 19.249], [-24.862, -13.021, 19.249], [-27.19, -8.218, 19.249], [-22.805, -2.453, 19.249], [-17.554, -3.414, 19.249], [-25.728, -6.296, 19.249], [-20.477, -7.257, 19.249], [-28.651, -10.139, 19.249], [-23.401, -11.1, 19.249], [-22.705, -1.012, 21.394], [-26.224, -13.502, 21.394], [-25.629, -4.855, 21.394], [-20.378, -5.816, 21.394], [-28.552, -8.698, 21.394], [-23.301, -9.659, 21.394], [-24.167, -2.933, 21.394], [-18.916, -3.894, 21.394], [-27.09, -6.776, 21.394], [-21.84, -7.737, 21.394], [-30.014, -10.619, 21.394], [-24.763, -11.58, 21.394], [-21.542, -3.414, 21.394], [-16.291, -4.374, 21.394], [-24.465, -7.257, 21.394], [-19.214, -8.218, 21.394], [-27.388, -11.1, 21.394], [-22.138, -12.061, 21.394], [-17.753, -6.296, 21.394], [-20.08, -1.492, 21.394], [-20.676, -10.139, 21.394], [-23.003, -5.335, 21.394], [-23.599, -13.982, 21.394], [-25.927, -9.178, 21.394]]}, "structure_relaxed_by_DFT": {"cell_angstrom": [[-7.578, 5.765, 0.0], [-8.77, -11.529, 0.0], [0.0, 0.0, 26.894]], "elements": ["O", "O", "O", "O", "O", "O", "O", "O", "O", "In", "In", "In", "In", "In", "In", "In", "In", "In", "In", "In", "In", "O", "O", "O", "O", "O", "O", "O", "O", "O", "O", "O", "O", "O", "O", "O", "O", "O", "O", "In", "In", "In", "In", "In", "In", "In", "In", "In", "In", "In", "In", "O", "O", "O", "O", "O", "O", "O", "O", "O", "O", "O", "O", "O", "O", "O", "O", "O", "O", "In", "In", "In", "In", "In", "In", "In", "In", "In", "In", "In", "In", "O", "O", "O", "O", "O", "O", "O", "O", "O", "Cu", "Cu", "Cu", "Cu", "Cu", "Cu", "Cu", "Cu", "Cu", "Cu", "Cu", "Cu", "Cu", "Cu", "Cu", "Cu", "Cu", "Cu", "Au", "Au", "Au", "Au", "Au", "Au", "Cu", "Cu", "Cu", "Cu", "Cu", "Cu", "Cu", "Cu", "Cu", "Cu", "Cu", "Cu", "Cu", "Cu", "Cu", "Cu", "Cu", "Cu", "Au", "Au", "Au", "Au", "Au", "Au", "Cu", "Cu", "Cu", "Cu", "Cu", "Cu", "Cu", "Cu", "Cu", "Cu", "Cu", "Cu", "Cu", "Cu", "Cu", "Cu", "Cu", "Cu", "Au", "Au", "Au", "Au", "Au", "Au", "Cu", "Cu", "Cu", "Cu", "Cu", "Cu", "Cu", "Cu", "Cu", "Cu", "Cu", "Cu", "Cu", "Cu", "Cu", "Cu", "Cu", "Cu", "Au", "Au", "Au", "Au", "Au", "Au"], "positions_angstrom": [[-11.429, -5.822, 5.5], [-3.057, -0.058, 5.5], [-11.032, -0.058, 5.5], [-13.062, -3.127, 5.596], [-4.689, 2.638, 5.596], [-5.086, -3.127, 5.596], [-8.126, -7.645, 5.654], [-7.332, 3.884, 5.654], [-7.729, -1.881, 5.654], [-11.336, -3.998, 6.477], [-2.963, 1.767, 6.477], [-3.36, -3.998, 6.477], [-9.262, -0.846, 6.415], [-9.659, -6.61, 6.415], [-1.286, -0.846, 6.415], [-12.759, -1.184, 6.22], [-13.156, -6.949, 6.22], [-4.784, -1.184, 6.22], [-7.486, -9.426, 6.447], [-6.691, 2.103, 6.447], [-7.089, -3.662, 6.447], [-11.034, -2.055, 7.247], [-11.431, -7.819, 7.247], [-3.059, -2.055, 7.247], [-9.149, -4.437, 6.888], [-9.546, -10.202, 6.888], [-8.752, 1.328, 6.888], [-14.225, -5.526, 7.271], [-5.852, 0.238, 7.271], [-6.25, -5.526, 7.271], [-6.567, -8.587, 8.182], [-5.773, 2.942, 8.182], [-6.17, -2.822, 8.182], [-8.871, -0.872, 8.562], [-9.268, -6.637, 8.562], [-0.895, -0.872, 8.562], [-11.483, -4.905, 8.458], [-3.111, 0.86, 8.458], [-11.086, 0.86, 8.458], [-7.32, -7.002, 9.194], [-6.526, 4.527, 9.194], [-6.923, -1.238, 9.194], [-13.413, -4.527, 9.194], [-5.04, 1.238, 9.194], [-5.437, -4.527, 9.194], [-9.425, -4.527, 9.194], [-9.822, -10.291, 9.194], [-9.028, 1.238, 9.194], [-10.911, -1.238, 9.194], [-11.308, -7.002, 9.194], [-2.935, -1.238, 9.194], [-15.446, -4.824, 9.837], [-7.07, 0.891, 9.881], [-7.476, -4.872, 9.844], [-5.272, -6.684, 9.983], [-13.243, -6.633, 9.962], [-4.861, -0.893, 9.949], [-10.19, -2.93, 10.328], [-10.541, -8.693, 10.279], [-9.68, 2.879, 10.216], [-10.406, -5.908, 10.952], [-2.03, -0.107, 10.979], [-10.059, -0.081, 10.957], [-13.18, -3.98, 11.301], [-4.849, 1.991, 11.186], [-5.297, -3.836, 11.21], [-7.667, -7.19, 11.383], [-6.863, 4.374, 11.331], [-7.139, -1.335, 11.452], [-11.04, -4.32, 12.1], [-2.98, 1.262, 12.193], [-3.644, -4.743, 12.307], [-9.203, -1.745, 12.051], [-9.676, -7.686, 11.983], [-8.859, 3.819, 11.938], [-13.2, -1.954, 11.896], [-13.542, -7.545, 11.873], [-5.039, -1.86, 11.876], [-15.222, -4.93, 11.915], [-6.576, 0.825, 11.979], [-7.202, -4.936, 11.951], [-11.304, -2.336, 12.832], [-11.704, -8.184, 12.72], [-3.224, -2.603, 12.719], [-8.845, -3.833, 12.515], [-9.187, -9.659, 12.803], [-8.076, 1.998, 12.832], [-14.04, -6.006, 13.253], [-4.702, -0.018, 12.849], [-5.555, -5.863, 12.881], [-22.523, -1.154, 14.811], [-25.959, -13.605, 14.904], [-25.352, -5.154, 13.974], [-20.304, -5.808, 14.744], [-28.204, -8.802, 14.714], [-23.01, -9.806, 14.97], [-24.02, -3.064, 14.723], [-18.669, -4.066, 15.0], [-26.626, -6.888, 14.931], [-21.702, -7.83, 14.954], [-29.623, -10.749, 14.807], [-24.498, -11.75, 14.897], [-21.524, -3.441, 14.993], [-16.246, -4.348, 14.778], [-24.226, -7.425, 14.672], [-19.305, -8.121, 14.687], [-27.153, -11.266, 14.725], [-22.014, -12.044, 14.825], [-17.557, -6.422, 14.675], [-19.791, -1.724, 14.963], [-20.23, -10.349, 15.026], [-22.908, -5.446, 14.952], [-23.285, -14.14, 14.777], [-25.608, -9.397, 14.918], [-17.534, -4.971, 17.049], [-28.662, -11.663, 17.018], [-20.513, -8.73, 17.037], [-22.89, -3.933, 17.054], [-23.372, -12.631, 17.017], [-25.743, -7.855, 17.053], [-19.072, -6.816, 16.892], [-21.378, -2.009, 17.038], [-21.911, -10.692, 17.063], [-24.355, -5.86, 17.027], [-24.846, -14.536, 17.019], [-27.226, -9.736, 16.955], [-16.39, -7.343, 16.927], [-18.677, -2.551, 17.091], [-19.305, -11.177, 17.18], [-21.659, -6.347, 17.058], [-22.179, -15.049, 16.964], [-24.521, -10.242, 17.067], [-20.209, -4.432, 17.038], [-14.956, -5.376, 16.933], [-23.154, -8.244, 17.045], [-17.933, -9.213, 16.847], [-26.042, -12.112, 17.03], [-20.77, -13.085, 16.926], [-17.853, -7.734, 19.188], [-20.18, -2.931, 19.188], [-20.776, -11.578, 19.188], [-23.104, -6.774, 19.188], [-23.699, -15.421, 19.188], [-26.027, -10.617, 19.188], [-16.391, -5.813, 19.188], [-27.488, -12.538, 19.188], [-19.314, -9.656, 19.188], [-21.642, -4.852, 19.188], [-22.238, -13.499, 19.188], [-24.565, -8.695, 19.188], [-19.017, -5.332, 19.188], [-21.344, -0.529, 19.188], [-21.94, -9.176, 19.188], [-24.267, -4.372, 19.188], [-24.863, -13.019, 19.188], [-27.191, -8.215, 19.188], [-22.806, -2.45, 19.188], [-17.555, -3.411, 19.188], [-25.729, -6.293, 19.188], [-20.478, -7.254, 19.188], [-28.652, -10.136, 19.188], [-23.402, -11.097, 19.188], [-22.706, -1.009, 21.333], [-26.225, -13.499, 21.333], [-25.63, -4.852, 21.333], [-20.379, -5.813, 21.333], [-28.553, -8.695, 21.333], [-23.302, -9.656, 21.333], [-24.168, -2.931, 21.333], [-18.917, -3.891, 21.333], [-27.091, -6.774, 21.333], [-21.84, -7.734, 21.333], [-30.015, -10.617, 21.333], [-24.764, -11.578, 21.333], [-21.543, -3.411, 21.333], [-16.292, -4.372, 21.333], [-24.466, -7.254, 21.333], [-19.215, -8.215, 21.333], [-27.389, -11.097, 21.333], [-22.138, -12.058, 21.333], [-17.754, -6.293, 21.333], [-20.081, -1.49, 21.333], [-20.677, -10.136, 21.333], [-23.004, -5.332, 21.333], [-23.6, -13.979, 21.333], [-25.928, -9.176, 21.333]]}, "notes_on_the_results": {"known_limit": "The size of a negative barrier is unsure. Such a value says only that this method finds no barrier, with r²SCAN+rVV10's Fermi level above even HSE06's bulk conduction edge. Electrons can then enter the ceramic and bend its bands over 1 to 3 nm, so the value depends on the depth at which it's read, which here is the middle of a thin slab. On TiO₂ and titanates, and less so on NaTaO₃ and WO₃, a negative value may come more from the line-up than from bending, as it depends on which atoms place the edge. Which atoms place the edge correctly wasn't established.", "warnings": ["The ceramic's top, from which the height is taken, is at its highest O, and 0.37 Å above the bare face's. Of the atoms in its outer 1 Å, 3 of 9 O have risen by 0.10 to 0.37 Å, 2 of 12 In have risen by 0.12 to 0.15 Å and 1 of 9 O has sunk by 0.19 Å. The rest have kept their heights within 0.1 Å."]}, "run_times": ["search of a film's placings with PET-MAD (186 atoms): 257 s on 16 vCPUs (AMD EPYC).", "r²SCAN+rVV10 relaxation of a slab, 5 runs (90 to 186 atoms): 50 to 1,214 s each on 16 vCPUs (AMD EPYC).", "r²SCAN+rVV10 levels of a slab (186 atoms): 269 s on 16 vCPUs (AMD EPYC)."]}